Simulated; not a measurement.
{"material": "Ir(111) on ThO₂(110) (fluorite structure)", "family": "metal films on oxides and halides", "design": {"metal": "Ir(111)", "substrate": "ThO2(110)"}, "interface": "Ir(111) on ThO₂(110) (fluorite structure)", "metal_structure": "fcc", "model": "A clean film on a clean face, at 0 K. It is strained to a common cell with at least six of its atoms to a layer, and never to a smaller one or a multiple of that, even where the two lattices match, so it usually meets the face at many different sites. The work of adhesion is the work to part them, or twice the metal's surface energy if that is less. The contact angle follows from it by the Young–Dupré equation.", "method": "r²SCAN+rVV10 with PAW at 450 eV, in the DFT code. The learned potential PET-MAD searched for the face's reconstruction and the film's placing, and DFT relaxed the lowest that it found, with the ceramic's lower half held and the film's outer layers rigid. There is no dipole correction. Each material's crystal and surface energy, and an insulator's band edges, were calculated once beforehand, and aren't among this design's timed runs.", "check_against_measurements": {"summary": "The work of adhesion was compared with published wetting, mostly read at second hand (Harding 1970, Ogino 1973, Li 1992, Gladkikh 2015, and others). Nearly all is of liquid drops, whose works were divided by 0.78, the median ratio of the liquids' measured tensions to the calculated surface energies. On 46 pairs, changes were 0.73 J/m² off, against 0.84 for predicting none, but changes of substrate alone were no better than predicting none, and Fe, Co and Ni on silica came out about 1 J/m² too low. So the least change is supported only for a change of metal. A single contact angle, fitted to all pairs, does better, at 0.60. Pairs that reacted in the laboratory were left out, though some are allowed here, such as Ti on MgO. The angle was not scored, and the height and the barrier are unchecked. Three pairs that were found later, on Y₂O₃ and BaTiO₃, were missed by 0.4 to 0.6 J/m², and leave those figures nearly as they are. Only 16 of the listed crystals were compared, so the rest are unchecked, as are films of Sb, Bi and compounds.", "properties": {"work of adhesion": {"bar": "missed, with an error in a change of 0.73 J/m² where at most 0.45 was allowed, and 73% of signs right where 80% were needed", "least_change_taken_as_resolved": "0.8 J/m²"}}, "failed": {"a work of adhesion's change between two substrates": "an error in a change of 0.68 J/m², against a bar of 0.45 and 0.60 for predicting no change"}}, "known_limit": "The work to part is the strained film's, while the metal's surface energy is the unstrained one. The contact angle, the cap on the work of adhesion and any interface energy therefore mix the two, and may be biased where the strain changes the film's area by over 5%, as it does in this cell. The size of that bias wasn't calculated.", "work_of_adhesion_J_per_m2": 1.18, "work_to_part_J_per_m2": 1.18, "work_to_part_before_sides_relax_J_per_m2": 2.01, "work_to_part_by_PET_MAD_J_per_m2": 0.88, "given_back_as_sides_relax_J_per_m2": {"film": 0.46, "ceramic": 0.37}, "contact_angle_degrees": 127, "metal_surface_energy_J_per_m2": 2.91, "ceramic_surface_energy_mean_of_both_faces_J_per_m2": 1.63, "first_layer_above_highest_ceramic_atom_angstrom": 2.46, "first_layer_to_nearest_ceramic_atom": {"Ir–O": {"least_angstrom": 1.98, "mean_angstrom": 3.16, "film_atoms": 11, "film_atoms_near_the_least": 2, "near_means_within_angstrom": 0.35}, "Ir–Th": {"least_angstrom": 2.98, "mean_angstrom": 3.47, "film_atoms": 11, "film_atoms_near_the_least": 2, "near_means_within_angstrom": 0.35}}, "in_the_top_angstrom_of_a_cell_of_the_bare_face": "2 O and 1 Th", "area_angstrom2": 66.2, "film_principal_strains": [0.0041, -0.0584], "angle_as_laid_between_film_shortest_in_plane_bond_and_face_shortest_repeat_degrees": 11.4, "k_mesh": [4, 3, 1], "electron_barrier_with_HSE06_edges_eV": 3.51, "ceramic_HSE06_gap_on_its_mesh_eV": 6.26, "barrier_range_over_the_middle_atoms_eV": 0.33, "barrier_definition": "The bulk's HSE06 conduction edge, lined up on the electrostatic potential at the slab's middle atoms, less the slab's r²SCAN+rVV10 Fermi level. The range is the span of those atoms' line-ups. That span is between single sites of a thin, relaxed slab, and isn't the mean's error. In 173 test designs the innermost atoms alone moved the mean by at most about 0.25 eV.", "bulk_HSE06_and_r2SCAN_edges_seconds_on_16_CPUs": 8, "structure_relaxed_by_PET_MAD": {"cell_angstrom": [[3.951, 5.587, 0.0], [-7.901, 5.587, 0.0], [0.0, 0.0, 28.408]], "elements": ["O", "O", "O", "Th", "Th", "Th", "O", "O", "O", "O", "O", "O", "Th", "Th", "Th", "O", "O", "O", "O", "O", "O", "Th", "Th", "Th", "O", "O", "O", "O", "O", "O", "Th", "Th", "Th", "O", "O", "O", "O", "O", "O", "Th", "Th", "Th", "O", "O", "O", "Ir", "Ir", "Ir", "Ir", "Ir", "Ir", "Ir", "Ir", "Ir", "Ir", "Ir", "Ir", "Ir", "Ir", "Ir", "Ir", "Ir", "Ir", "Ir", "Ir", "Ir", "Ir", "Ir", "Ir", "Ir", "Ir", "Ir", "Ir", "Ir", "Ir", "Ir", "Ir", "Ir", "Ir", "Ir", "Ir", "Ir", "Ir", "Ir", "Ir", "Ir", "Ir", "Ir", "Ir"], "positions_angstrom": [[-5.926, 4.272, 5.5], [1.975, 4.272, 5.5], [-1.975, 4.272, 5.5], [-3.95, 5.588, 5.588], [-7.9, 5.588, 5.588], [0.001, 5.588, 5.588], [-1.975, 6.902, 5.5], [-5.926, 6.902, 5.5], [1.975, 6.902, 5.5], [-3.95, 6.968, 7.403], [0.0, 1.381, 7.403], [0.0, 6.968, 7.403], [-1.975, 8.381, 7.338], [-5.925, 8.381, 7.338], [-1.975, 2.794, 7.338], [-3.95, 9.793, 7.403], [0.0, 4.206, 7.403], [-3.95, 4.206, 7.403], [-5.926, 4.19, 9.384], [1.975, 4.19, 9.384], [-1.975, 4.19, 9.384], [-3.95, 5.587, 9.384], [0.0, 0.0, 9.384], [-0.0, 5.587, 9.384], [-1.975, 6.984, 9.384], [-5.926, 6.984, 9.384], [-1.975, 1.397, 9.384], [-3.873, 6.955, 11.4], [0.012, 1.4, 11.312], [-0.079, 6.977, 11.374], [-1.971, 8.416, 11.421], [-5.923, 8.346, 11.416], [-1.974, 2.797, 11.407], [-4.026, 9.809, 11.392], [0.083, 4.199, 11.372], [-3.965, 4.192, 11.311], [-5.913, 4.298, 13.144], [1.934, 4.075, 13.549], [-1.991, 4.374, 13.114], [-3.992, 5.564, 13.295], [-7.855, 5.617, 13.284], [0.005, 5.587, 13.286], [-1.916, 7.09, 13.551], [-5.94, 6.878, 13.141], [1.989, 6.802, 13.12], [-4.612, 14.142, 16.253], [-1.394, 17.181, 16.292], [-2.17, 14.742, 15.491], [-6.455, 16.252, 16.278], [-7.176, 13.705, 16.262], [-3.928, 16.724, 16.254], [-8.186, 18.248, 16.261], [-9.016, 15.609, 16.253], [-5.681, 18.73, 15.505], [-10.695, 17.834, 16.253], [-7.574, 20.775, 16.258], [-3.533, 15.231, 18.463], [-4.254, 12.699, 18.478], [-1.037, 15.742, 18.49], [-5.347, 17.28, 18.482], [-6.057, 14.733, 18.484], [-2.833, 17.776, 18.496], [-7.132, 19.301, 18.488], [-7.856, 16.761, 18.458], [-4.629, 19.794, 18.486], [-9.647, 18.814, 18.492], [-10.37, 16.251, 18.47], [-2.461, 16.279, 20.694], [-3.179, 13.739, 20.694], [-3.898, 11.2, 20.694], [-4.257, 18.31, 20.694], [-4.975, 15.771, 20.694], [-5.693, 13.232, 20.694], [-6.052, 20.342, 20.694], [-6.771, 17.803, 20.694], [-7.489, 15.263, 20.694], [-8.566, 19.834, 20.694], [-9.285, 17.295, 20.694], [-4.616, 14.247, 22.908], [-1.384, 17.295, 22.908], [-2.102, 14.755, 22.908], [-6.412, 16.279, 22.908], [-7.13, 13.739, 22.908], [-3.898, 16.787, 22.908], [-8.207, 18.31, 22.908], [-8.926, 15.771, 22.908], [-5.693, 18.818, 22.908], [-10.721, 17.803, 22.908], [-7.489, 20.85, 22.908]]}, "structure_relaxed_by_DFT": {"cell_angstrom": [[3.951, 5.587, 0.0], [-7.901, 5.587, 0.0], [0.0, 0.0, 28.408]], "elements": ["O", "O", "O", "Th", "Th", "Th", "O", "O", "O", "O", "O", "O", "Th", "Th", "Th", "O", "O", "O", "O", "O", "O", "Th", "Th", "Th", "O", "O", "O", "O", "O", "O", "Th", "Th", "Th", "O", "O", "O", "O", "O", "O", "Th", "Th", "Th", "O", "O", "O", "Ir", "Ir", "Ir", "Ir", "Ir", "Ir", "Ir", "Ir", "Ir", "Ir", "Ir", "Ir", "Ir", "Ir", "Ir", "Ir", "Ir", "Ir", "Ir", "Ir", "Ir", "Ir", "Ir", "Ir", "Ir", "Ir", "Ir", "Ir", "Ir", "Ir", "Ir", "Ir", "Ir", "Ir", "Ir", "Ir", "Ir", "Ir", "Ir", "Ir", "Ir", "Ir", "Ir", "Ir"], "positions_angstrom": [[-5.926, 4.272, 5.5], [1.975, 4.272, 5.5], [-1.975, 4.272, 5.5], [-3.95, 5.588, 5.588], [-7.9, 5.588, 5.588], [0.001, 5.588, 5.588], [-1.975, 6.902, 5.5], [-5.926, 6.902, 5.5], [1.975, 6.902, 5.5], [-3.95, 6.968, 7.403], [0.0, 1.381, 7.403], [0.0, 6.968, 7.403], [-1.975, 8.381, 7.338], [-5.925, 8.381, 7.338], [-1.975, 2.794, 7.338], [-3.95, 9.793, 7.403], [0.0, 4.206, 7.403], [-3.95, 4.206, 7.403], [-5.926, 4.19, 9.384], [1.975, 4.19, 9.384], [-1.975, 4.19, 9.384], [-3.95, 5.587, 9.384], [0.0, 0.0, 9.384], [0.0, 5.587, 9.384], [-1.975, 6.984, 9.384], [-5.926, 6.984, 9.384], [-1.975, 1.397, 9.384], [-3.866, 6.97, 11.404], [0.017, 1.406, 11.311], [-0.093, 6.982, 11.384], [-1.974, 8.423, 11.375], [-5.927, 8.339, 11.369], [-1.977, 2.795, 11.39], [-4.031, 9.793, 11.396], [0.091, 4.19, 11.387], [-3.973, 4.183, 11.312], [-5.918, 4.29, 13.16], [1.916, 4.049, 13.624], [-2.001, 4.406, 13.1], [-4.021, 5.565, 13.253], [-7.844, 5.612, 13.247], [-0.002, 5.586, 13.25], [-1.882, 7.125, 13.648], [-5.941, 6.884, 13.151], [1.992, 6.778, 13.098], [-4.622, 14.15, 16.219], [-1.404, 17.201, 16.247], [-2.167, 14.774, 15.551], [-6.452, 16.252, 16.241], [-7.171, 13.706, 16.228], [-3.923, 16.733, 16.225], [-8.191, 18.243, 16.236], [-9.011, 15.654, 16.219], [-5.702, 18.711, 15.589], [-10.711, 17.829, 16.222], [-7.562, 20.783, 16.231], [-3.526, 15.233, 18.422], [-4.262, 12.703, 18.43], [-1.039, 15.746, 18.455], [-5.352, 17.281, 18.443], [-6.056, 14.733, 18.424], [-2.838, 17.779, 18.455], [-7.126, 19.297, 18.444], [-7.859, 16.762, 18.42], [-4.632, 19.797, 18.44], [-9.65, 18.813, 18.443], [-10.374, 16.252, 18.427], [-2.466, 16.284, 20.659], [-3.184, 13.744, 20.659], [-3.903, 11.205, 20.659], [-4.262, 18.315, 20.659], [-4.98, 15.776, 20.659], [-5.698, 13.236, 20.659], [-6.058, 20.347, 20.659], [-6.776, 17.807, 20.659], [-7.494, 15.268, 20.659], [-8.572, 19.839, 20.659], [-9.29, 17.299, 20.659], [-4.621, 14.252, 22.873], [-1.389, 17.299, 22.873], [-2.107, 14.76, 22.873], [-6.417, 16.284, 22.873], [-7.135, 13.744, 22.873], [-3.903, 16.792, 22.873], [-8.212, 18.315, 22.873], [-8.931, 15.776, 22.873], [-5.698, 18.823, 22.873], [-10.726, 17.807, 22.873], [-7.494, 20.855, 22.873]]}, "notes_on_the_results": {"warnings": ["The ceramic's top, from which the height is taken, is at its highest O, and 0.36 Å above the bare face's. Of the atoms in its outer 1 Å, 2 of 6 O have risen by 0.34 to 0.36 Å and 4 of 6 O have sunk by 0.11 to 0.18 Å. The rest have kept their heights within 0.1 Å."]}, "run_times": ["search of a film's placings with PET-MAD (89 atoms): 75 s on 16 vCPUs (AMD EPYC).", "r²SCAN+rVV10 relaxation of a slab, 5 runs (44 to 89 atoms): 36 to 475 s each on 16 vCPUs (AMD EPYC, Intel Xeon).", "r²SCAN+rVV10 levels of a slab (89 atoms): 79 s on 16 vCPUs (AMD EPYC)."]}